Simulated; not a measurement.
{"subject": "Diffusion of one Pt adatom on Cu(111)", "series": ["Adatoms on Cu(111), in which the adatom changes", "Pt adatoms on metals' close-packed faces, in which the substrate's metal changes"], "substrate": "The cell has Cu₆₄ and one adatom, in 10.07 × 10.07 Å at 60°, and is 21.7 Å high. It was cut from the fcc crystal (a = 3.561 Å in r²SCAN+rVV10), with close-packed rows along x, and its lowest 32 atoms are held. The clean slab was relaxed in each semilocal method, also from one random shake, which found nothing lower by over 0.02 eV. No other reconstruction was tried, whatever the real face does.", "method": {"r²SCAN+rVV10": "Plane-wave PAW in the DFT code, with a cutoff of 570 eV (the middle of a smooth one), 3 × 3 k-points centred on Γ, Gaussian smearing of 0.15 eV extrapolated to zero, and a dipole correction. Sites and saddles were run without spin, unless a test of each found a lower magnetic state. Each site and saddle is converged to 0.03 eV/Å on DFT's own forces, and each saddle's DFT curvature along its path is negative or nearly zero, unless a doubt says otherwise. Forces had an SCF tolerance of 1e-6 eV an atom, which is looser than the default. Each energy had the default, and the program's search for lower electronic states.", "PBEsol": "Converged in the same way at its own lattice constant (+0.1%), with a cutoff of 420 eV. Its points began at r²SCAN+rVV10's, and it had no search of its own for other sites or paths.", "RPBE": "Converged in the same way at its own lattice constant (+3.2%), with a cutoff of 420 eV. Its points began at r²SCAN+rVV10's, and it had no search of its own for other sites or paths.", "search": "The learned potential PET-MAD-S v1.6.0, corrected to this case's 11 r²SCAN+rVV10 points, proposed the structures. From 6 unlike places it found 3 sites and traced 3 paths between sites, and 6 exchanges with one surface atom, of which DFT followed the lowest if it came within about 0.6 eV of the hops. Every energy here is DFT's, but which sites a saddle joins, and the stability of each point in other directions, rest on that corrected potential. An exchange that DFT didn't follow can still end far below the adatom's lowest site.", "left_out": "The energies have no zero-point or thermal part, and no spin–orbit coupling. The cell is neutral, and the surface has no defects but those named."}, "known_errors": ["Against 87 measured barriers on flat faces, mostly of metals, r²SCAN+rVV10's median error is 26% (0.08 eV), more often too high than too low, which misses our mark of 20%. Between cases that share an adatom or a substrate and differ by over 0.1 eV, it has the right order in 169 of 186 pairs, with a mean error of 47% of the mean difference. The measurements have errors too, and those of different laboratories sometimes differ severalfold. On the 67 that all three have, the median errors are 25% in r²SCAN+rVV10, 26% in PBEsol and 19% in RPBE.", "Against 26 measured adsorption energies of metal atoms, nearly all on metals, r²SCAN+rVV10's median error is 26% (0.53 eV; always guessing the measured median gives 15%), and it binds too strongly in 21. That misses our mark of 10%.", "A harder search from other starts, begun on another potential, was made for 24 random cases of this sort. It changed none of 31 barriers by over 0.03 eV, and 2 more had a value in only one of the searches. Rearranged structures are only met by chance, and it met one over 0.1 eV below the usual search's lowest in 1 of those cases. In one its lowest site was 1.6 eV (20%) higher.", "In 15 random cases on flat metals, two more layers with a finer k-mesh and more vacuum changed barriers by a mean of 0.01 eV (2% of their mean size) and at most 0.03 eV, and adsorption energies by a mean of 0.04 eV (1% or less of their mean size) and at most 0.14 eV. In 1 case the larger cell gave no barrier. In one more the two cells' lowest sites were unlike structures, 2.8 eV apart.", "In 11 random cases on flat metals, a wider cell changed barriers by a mean of 0.01 eV (3% of their mean size) and at most 0.07 eV, and adsorption energies by a mean of 0.04 eV (1% of their mean size) and at most 0.11 eV. In one more the two cells' lowest sites were unlike structures, 1.1 eV apart."], "meanings": "An adsorption energy is from the clean slab and the free atom, and is negative where the atom binds. A barrier for hopping is the highest saddle on the lowest route that was found from the adatom's lowest site to a copy of it, less that site's energy. A structure counts as rearranged, and not as a site, if an atom of the slab has left its place, or if the adatom lies over 2 Å below where it would touch the slab from above (by covalent radii).", "energies_eV": {"barrier for hopping, in the easiest direction": {"r²SCAN+rVV10": 0.051, "PBEsol": 0.05, "RPBE": 0.041}, "adsorption energy": {"r²SCAN+rVV10": -4.732, "PBEsol": -4.919, "RPBE": -3.832}}, "agreement_between_methods": ["The barrier for hopping spans 0.010 eV among these 3 methods, or 21% of their mean size.", "The adsorption energy spans 1.087 eV among these 3 methods, or 24% of their mean size.", "They agree on the sign of each energy that more than one of them gives."], "rates_per_second": {"about": "At 25, 100, 250 and 400 °C, for crossing one copy of that saddle from the site that its barrier counts from, by transition-state theory with no tunnelling or recrossing. Every method takes r²SCAN+rVV10's prefactors, which treat the adatom alone, on a held slab, as a quantum harmonic oscillator. The prefactors haven't been checked against measurements, and an error of 0.1 eV in a barrier changes a rate 49-fold at 25 °C and 5.6-fold at 400 °C.", "hopping, in the easiest direction": {"prefactor": "1.9e12, 1.9e12, 1.9e12, 1.9e12 (from vibrations of 2.1, 2.1 and 4.4 THz at the site, and 2.4 and 4.4 THz across the saddle)", "note": "The barrier is under 3 kT from 25 °C in r²SCAN+rVV10, PBEsol and RPBE. The motion is then no longer by separate hops, and the rate is only a scale.", "r²SCAN+rVV10": "2.6e11, 3.9e11, 6.1e11, 7.9e11", "PBEsol": "2.7e11, 4.0e11, 6.3e11, 8.0e11", "RPBE": "3.9e11, 5.3e11, 7.7e11, 9.4e11", "fastest_over_slowest": "1.5, 1.4, 1.2, 1.2"}}, "routes_in_r²SCAN+rVV10": {"barrier for hopping, in the easiest direction": "Routes of this height span the whole plane. On the corrected potential one of them has 4 moves, of 0.6, 0.9, 0.9 and 0.5 Å, and advances by (1.2, -2.2) Å."}, "sites_and_saddles_in_r²SCAN+rVV10": {"lowest site": {"place": "an fcc hollow (above no atom of the second layer)", "nearest_neighbours_A": "3 Cu at 2.40", "height_over_the_clean_slab's_outermost_atom_A": 1.84, "most_displaced_atom_of_the_slab": "Cu, by 0.08 Å", "adatom's_Bader_charge_e": -0.48, "adatom's_Hirshfeld_moment_muB": 0.0, "change_in_the_work_function_eV": -0.09, "atoms_around_the_adatom_A": "Pt 0.00 0.00 0.00; Cu 0.00 1.53 -1.85; Cu 1.33 -0.77 -1.85; Cu -1.33 -0.77 -1.85; Cu 2.51 1.44 -1.80; Cu -2.51 1.44 -1.80; Cu 0.00 -2.90 -1.80; Cu 1.26 0.72 -3.87; Cu -1.26 0.72 -3.88; Cu 0.00 -1.46 -3.87"}, "saddle of the hop": {"energy_over_the_lowest_site_eV": 0.051, "place": "0.2 Å from an hcp hollow (above an atom of the second layer)", "nearest_neighbours_A": "2 Cu at 2.38, 1 Cu at 2.46", "height_over_the_clean_slab's_outermost_atom_A": 1.85, "most_displaced_atom_of_the_slab": "Cu, by 0.11 Å", "adatom's_Bader_charge_e": -0.48, "adatom's_Hirshfeld_moment_muB": 0.0, "change_in_the_work_function_eV": -0.08, "adatom's_rough_share_of_the_motion_along_the_path": 0.71, "atoms_around_the_adatom_A": "Pt 0.00 0.00 0.00; Cu 0.23 -1.43 -1.89; Cu -1.13 0.92 -1.89; Cu 1.47 0.85 -1.78; Cu -2.28 -1.31 -1.77; Cu 2.73 -1.34 -1.83; Cu 0.20 3.04 -1.83; Cu 0.20 0.12 -3.89; Cu -1.07 -3.54 -1.85; Cu -3.60 0.85 -1.85"}}, "clean_surface": {"work_function_eV": {"r²SCAN+rVV10": 4.93, "PBEsol": 4.93, "RPBE": 4.6}, "top_layer's_d_band_centre_from_the_Fermi_level_eV": {"r²SCAN+rVV10": {"Cu": -2.63}}}, "free_atom": {"moment_muB": {"r²SCAN+rVV10": 2.0, "PBEsol": 2.0, "RPBE": 2.0}, "has_fractional_occupations_in": ["PBEsol"]}, "run_times": ["r²SCAN+rVV10 relaxation of a bulk metal in the DFT code (1 atoms): 8 s on 8 vCPUs (AMD EPYC).", "r²SCAN+rVV10 relaxation of a clean slab (64 atoms): 268 s on 16 vCPUs (AMD EPYC).", "search for sites and paths on the learned potential PET-MAD-S v1.6.0 (65 atoms): 350 s on 8 vCPUs (AMD EPYC).", "r²SCAN+rVV10 single points that steer the search in the DFT code, 2 runs (65 atoms): 135 to 205 s each on 16 vCPUs (AMD EPYC, Intel Xeon 6975P-C).", "search for sites and paths on the learned potential PET-MAD-S v1.6.0, corrected to the DFT points so far, 3 runs (65 atoms): 142 to 480 s each on 8 vCPUs (AMD EPYC).", "r²SCAN+rVV10 points that settle a minimum, and its search for lower states, in the DFT code, 2 runs (65 atoms): 552 to 742 s each on 16 vCPUs (Intel Xeon).", "r²SCAN+rVV10 points that settle a saddle, and its search for lower states, in the DFT code, 2 runs (65 atoms): 482 to 1,250 s each on 16 vCPUs (AMD EPYC, AMD EPYC 9755).", "r²SCAN+rVV10 single point of a clean slab, with the search for lower states, in the DFT code (64 atoms): 580 s on 16 vCPUs (AMD EPYC).", "r²SCAN+rVV10 states of a free atom in the DFT code (1 atoms): 323 s on 8 vCPUs (AMD EPYC).", "r²SCAN+rVV10 single points for the adatom's vibrations in the DFT code, 2 runs (65 atoms): 288 to 413 s each on 16 vCPUs (AMD EPYC, Intel Xeon 6975P-C).", "PBEsol relaxation of a bulk metal in the DFT code (1 atoms): 7 s on 8 vCPUs (AMD EPYC).", "PBEsol relaxation of a clean slab, 2 runs (64 atoms): 11 to 136 s each on 16 vCPUs (AMD EPYC).", "PBEsol single point of a clean slab, with the search for lower states, in the DFT code (64 atoms): 141 s on 16 vCPUs (AMD EPYC).", "PBEsol states of a free atom in the DFT code (1 atoms): 16 s on 8 vCPUs (AMD EPYC).", "PBEsol points that settle a minimum, and its search for lower states, in the DFT code, 2 runs (65 atoms): 203 to 374 s each on 16 vCPUs (Intel Xeon).", "PBEsol points that settle a saddle, and its search for lower states, in the DFT code, 2 runs (65 atoms): 176 to 382 s each on 16 vCPUs (AMD EPYC, Intel Xeon).", "RPBE relaxation of a bulk metal in the DFT code (1 atoms): 6 s on 8 vCPUs (AMD EPYC).", "RPBE relaxation of a clean slab, 2 runs (64 atoms): 14 to 157 s each on 16 vCPUs (AMD EPYC).", "RPBE single point of a clean slab, with the search for lower states, in the DFT code (64 atoms): 157 s on 16 vCPUs (AMD EPYC).", "RPBE states of a free atom in the DFT code (1 atoms): 24 s on 8 vCPUs (AMD EPYC).", "RPBE points that settle a minimum, and its search for lower states, in the DFT code, 2 runs (65 atoms): 515 to 605 s each on 16 vCPUs (Intel Xeon, Intel Xeon Platinum 8488C).", "RPBE points that settle a saddle, and its search for lower states, in the DFT code, 2 runs (65 atoms): 286 to 315 s each on 16 vCPUs (Intel Xeon)."]}